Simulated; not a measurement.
{"formula": "CuGa(SO4)2", "space_group": "C2/m", "property": "Seebeck coefficient against doping and temperature", "of": {"carriers": "holes"}, "method": {"name": "Boltzmann equation at a constant relaxation time, on HSE06's bands with spin–orbit coupling, as our own script fitted them to its levels and r²SCAN's", "program": "The DFT code and BoltzTraP2 26.3.1", "known_error": "In our only tests with gaps over 1 eV in r²SCAN, on three oxides and TiCoSb, whose gaps reach 2.2 eV, it fell short of all 14 measured coefficients, typically by a third."}, "notes": ["BoltzTraP2 interpolated the bands from 174 k-points that symmetry leaves distinct, and misses further points near the edges by about 1 meV.", "Each mass is that of one parabolic band with as many holes and the same conductivity or Seebeck coefficient.", "The values without an axis are for grains of all orientations side by side. In so low a symmetry the axes are the conductivity's principal ones, which are found anew at each doping and temperature.", "While one sign of carrier conducts, the coefficient depends on how the relaxation time changes with energy, and not on its length. The second set of values has scattering in proportion to the density of states, which in doped crystals missed measurements by more, nearly always falling short, and sometimes had the wrong sign.", "Doping only moves the Fermi level in the static crystal's bands, which is crude at 10²¹ per cm³. Phonon drag and polarons are left out, and whether the crystal can be so doped or so heated isn't calculated.", "The remaining notes are on the crystal's structure and ground state.", "r²SCAN binds monovalent Cu in oxides too weakly against divalent Cu and the metal, by about 0.1 eV for each Cu atom in our test against measurement. So it makes Cu₂O unstable against CuO and Cu, though the real one is stable.", "r²SCAN puts Cu's and Ag's filled d levels too high, so such a compound's gap is typically 0.8 to 1.5 eV too narrow, and can close."], "caution": "Some of these results are doubtful; see the notes after them.", "structure": {"cell": {"a": 8.051, "b": 5.131, "c": 7.43, "beta": 99.29}, "sites": [["Cu", "2a", 0, 0, 0], ["Ga", "2c", 0, 0, 0.5], ["S", "4i", 0.3256, 0, 0.2922], ["O", "4i", 0.2254, 0, 0.1109], ["O", "4i", 0.226, 0, 0.4422], ["O", "8j", 0.064, 0.2655, 0.6899]], "relaxed_in": "r²SCAN", "starting_structure": "a calculated one, made by putting other elements into a structure from the Materials Project or the Crystallography Open Database and relaxing it with the learned potential PET-OMat"}, "values": {"net_doping_per_cm3": [1e+18, 1e+19, 1e+20, 1e+21], "seebeck_coefficient_microvolt_per_K": {"300 K": [799, 601, 402, 202], "600 K": [819, 621, 422, 219], "900 K": [822, 624, 425, 221]}, "seebeck_coefficient_with_scattering_by_density_of_states_microvolt_per_K": {"300 K": [795, 596, 399, 205], "600 K": [831, 633, 434, 233], "900 K": [836, 637, 438, 236]}, "seebeck_coefficient_by_axis_microvolt_per_K": {"best conducting": {"300 K": [807, 608, 410, 208], "600 K": [821, 622, 424, 220], "900 K": [823, 624, 425, 221]}, "second": {"300 K": [778, 579, 381, 184], "600 K": [814, 616, 417, 216], "900 K": [822, 624, 425, 222]}, "third": {"300 K": [810, 612, 413, 208], "600 K": [819, 620, 421, 217], "900 K": [820, 622, 423, 219]}}, "conductivity_over_relaxation_time_1e18_per_ohm_m_s": {"300 K": [0.0021, 0.021, 0.2, 1.9], "600 K": [0.0014, 0.014, 0.14, 1.3], "900 K": [0.001, 0.01, 0.1, 0.95]}, "conductivity_over_relaxation_time_by_axis_1e18_per_ohm_m_s": {"best conducting": {"300 K": [0.0038, 0.038, 0.38, 3.6], "600 K": [0.0026, 0.026, 0.26, 2.5], "900 K": [0.0019, 0.019, 0.19, 1.8]}, "second": {"300 K": [0.0017, 0.017, 0.17, 1.5], "600 K": [0.001, 0.01, 0.1, 0.95], "900 K": [0.00075, 0.0075, 0.074, 0.7]}, "third": {"300 K": [0.00071, 0.0071, 0.071, 0.67], "600 K": [0.00049, 0.0049, 0.049, 0.46], "900 K": [0.00036, 0.0036, 0.036, 0.34]}}, "fermi_level_below_the_valence_band_top_eV": {"300 K": [-0.19, -0.14, -0.08, -0.01], "600 K": [-0.43, -0.31, -0.19, -0.06], "900 K": [-0.67, -0.49, -0.31, -0.12]}, "conductivity_mass_in_electron_masses": {"300 K": [14, 14, 14, 15], "600 K": [21, 21, 21, 22], "900 K": [28, 28, 28, 30]}, "seebeck_mass_in_electron_masses": {"300 K": [11, 11, 11, 9.7], "600 K": [6.2, 6.2, 6.2, 5.6], "900 K": [4.3, 4.2, 4.2, 3.8]}, "highest_power_factor_over_relaxation_time_1e10_W_per_m_K2_s": {"300 K": 7.8, "600 K": 6.1, "900 K": 4.6}, "doping_at_that_power_factor_per_cm3": {"300 K": 1e+21, "600 K": 1e+21, "900 K": 1e+21}, "seebeck_coefficient_at_that_power_factor_microvolt_per_K": {"300 K": 202, "600 K": 219, "900 K": 221}, "gap_of_these_bands_eV": 3.72}, "ground_state": {"method": "r²SCAN", "program": "dft", "energy_above_hull_meV_per_atom": 41, "magnetic_order": "none"}, "notes_on_the_results": {"notes": ["The holes are so heavy that they may hop rather than move in bands, which the calculation assumes.", "The bands are r²SCAN's, corrected by a fit to HSE06's own levels at 48 k-points. Near the edges the fit misses a point that is left out of it by about 2 meV, on average.", "The bands have a gap of 3.72 eV, against a gap of 2.14 eV in r²SCAN with spin–orbit coupling.", "Within 0.3 eV of their top, the valence bands have maxima at a point near k = (0, 0.6, 0.5) (2 valleys). Here k is in the reciprocal axes of the conventional cell. Valleys with a barrier of under 15 meV between them count as one.", "The highest power factor is sought among the dopings of 10¹⁷ to 10²¹ per cm³ that give the coefficient the carriers' own sign, and leave the Fermi level within 0.5 eV of the gap. At 300, 600 and 900 K it is still rising at one of those limits."]}, "run_times": {"this_property": ["r²SCAN+SOC single point with band energies, 4 runs (12 atoms, 64 k-points): from 15 s (bands at 12 k-points) to 29 s (bands at 78 k-points) on 16 vCPUs (Intel Xeon), summing to 83 s.", "Gaussian-process model of a hybrid's correction to the bands, 3 runs: 1 s each on 4 vCPUs (Intel Xeon), summing to 3 s.", "HSE06+SOC single point with band energies, 2 runs (12 atoms, 30 k-points, light settings): 45 s (bands at 20 k-points) and 71 s (bands at 16 k-points) on 16 vCPUs (Intel Xeon).", "BoltzTraP2, band interpolation and Boltzmann transport (12 atoms, 6 bands, 174 irreducible k-points): 5 s on 4 vCPUs (Intel Xeon).", "BoltzTraP2, band interpolation and search for valleys (12 atoms, 6 bands, 174 irreducible k-points): 2 s on 4 vCPUs (Intel Xeon).", "Together these used 54 vCPU-minutes."]}}